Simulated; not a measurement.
{"formula": "C9H7NS", "space_group": "P2_12_12_1", "property": "Bader charges", "method": {"name": "r²SCAN+rVV10, with Bader's analysis of the density", "program": "our DFT code", "known_error": "In our tests on over 100 crystals, our DFT code's and VASP's mean charges of an element differed by 0.01 e in the median, and by about 0.3 e at most, in perchlorates, where our DFT code's match a calculation with all the electrons."}, "notes": ["Sites are numbered by element in the order of the structure's list, and are given only where an element's atoms differ by 0.05 e or more.", "A Bader charge is not an oxidation state: in a salt it's usually smaller, and in an alloy it also counts how the atoms share the space.", "Our own script averages the atoms' charges, and gives any maximum of the density on a bond between two like atoms of a non-metal or metalloid to those atoms.", "The remaining notes are on the crystal's structure and ground state.", "In a crystal of molecules, the gap in r²SCAN+rVV10 was typically 35 to 45% narrower than by G₀W₀ in our tests."], "structure": {"cell": {"a": 5.67, "b": 8.58, "c": 15.374}, "sites": [["C", "4a", 0.0039, 0.0537, 0.4443], ["C", "4a", 0.0209, 0.193, 0.8483], ["C", "4a", 0.0135, 0.5847, 0.7174], ["C", "4a", 0.0405, 0.4318, 0.9961], ["C", "4a", 0.1078, 0.303, 0.2415], ["C", "4a", 0.1375, 0.913, 0.5639], ["C", "4a", 0.1594, 0.7996, 0.6335], ["C", "4a", 0.2143, 0.1274, 0.46], ["C", "4a", 0.2245, 0.5855, 0.7635], ["H", "4a", 0.0592, 0.7981, 0.2238], ["H", "4a", 0.115, 0.5856, 0.1078], ["H", "4a", 0.1234, 0.0003, 0.7681], ["H", "4a", 0.1979, 0.3608, 0.9969], ["H", "4a", 0.1846, 0.1949, 0.8847], ["H", "4a", 0.2076, 0.7762, 0.9252], ["H", "4a", 0.2383, 0.4987, 0.3142], ["N", "4a", 0.1368, 0.1985, 0.1784], ["S", "4a", 0.1408, 0.9524, 0.0468]], "relaxed_in": "r²SCAN+rVV10", "starting_structure": "a measured one from the Crystallography Open Database"}, "values": {"mean_charges_e": {"C": 0.05, "H": 0.08, "N": -1.29, "S": 0.28}, "charges_of_unlike_sites_e": {"C1": 0.0, "C2": -0.04, "C3": -0.05, "C4": -0.02, "C5": 0.56, "C6": -0.24, "C7": 0.56, "C8": -0.29, "C9": -0.05, "H1": 0.06, "H2": 0.07, "H3": 0.08, "H4": 0.08, "H5": 0.08, "H6": 0.11, "H7": 0.09}, "mean_basin_volumes_Å3": {"C": 11.0, "H": 6.3, "N": 15.7, "S": 24.7}}, "ground_state": {"method": "r²SCAN+rVV10", "program": "our DFT code", "energy_above_hull_meV_per_atom": 215, "magnetic_order": "none"}, "notes_on_the_results": {"notes": ["The remaining notes are on the crystal's structure and ground state.", "Its volume ends 6% smaller than in the measured structure from which it began. The calculation leaves out thermal and zero-point expansion."]}, "run_times": {"this_property": ["Our DFT code, r²SCAN+rVV10 single point with Bader charges (72 atoms, 60 k-points): 50 s on 16 vCPUs (Intel Xeon)."]}}